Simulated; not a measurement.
{"formula": "Zr4GaPN2", "space_group": "P-6m2", "property": "optical response and colour of a metal", "method": {"name": "r²SCAN", "program": "dft", "known_error": "In our tests on 21 metals, its reflectance near 633 nm missed the measured one by 4 percentage points in the median, but by 19 to 28 in copper, TiN and AuAl₂, and in an earlier test by 38 in VN."}, "notes": ["The spectrum is that of independent particles, without local fields or spin–orbit coupling. The free electrons' damping isn't calculated, but taken as 0.1 eV. The transitions between bands are smeared by 0.1 eV, and their lifetimes, which would smooth peaks and dips, are left out.", "A reflectance is a flat surface's at normal incidence, and the colour is that of its mirror reflection in daylight. They and ε are means over polarisations. The film is free-standing and has that mean ε, and the sunlight is AM1.5G. The sphere is far smaller than the wavelength, and a value for a range is a mean over photon energy. The dip is the lowest clear local minimum from 390 to 750 nm, and its place is only rough.", "The lowest plasmon is taken as the first energy at which ε₁ rises through zero with an ε₂ under 2, or under 5 if that zero is sharp. The strongest peak of energy loss can lie far higher. Over 8 eV ε₁ often grazes zero, so the plasmon can be many eV wide, and another zero could have counted. Its energy hasn't been tested against measurement."], "structure": {"cell": {"a": 3.345, "c": 12.959}, "sites": [["Zr", "2g", 0, 0, 0.3623], ["Zr", "2h", "1/3", "2/3", 0.1703], ["Ga", "1a", 0, 0, 0], ["P", "1d", "1/3", "2/3", 0.5], ["N", "2i", "2/3", "1/3", 0.2634]], "relaxed_in": "r²SCAN", "starting_structure": "a calculated one from the Open Quantum Materials Database"}, "values": {"unscreened_plasma_energy_of_free_electrons_eV": 3.02, "least_unscreened_plasma_energy_over_polarisations_eV": 2.55, "polarisation_of_plasmon_and_onset": "across c", "lowest_plasmon_eV": 15.78, "interband_onset_eV": null, "reflectance_percent": {"450 nm": 54, "550 nm": 52, "633 nm": 53, "650 nm": 53}, "permittivity_at_633_nm": {"ε1": 3.4, "ε2": 20}, "dip_in_reflectance": {"wavelength_nm": 530, "reflectance_percent": 52}, "interband_ε2": {"0.5 eV": 52, "0.75 eV": 43, "1 eV": 36, "1.25 eV": 30, "1.5 eV": 26, "2 eV": 20, "3 eV": 15, "5 eV": 7.1}, "colour_CIELAB": {"L*": 78, "a*": 1, "b*": -2, "C*": 2}, "sunlight_absorbed_by_an_opaque_piece_percent": 43, "daylight_through_a_10_nm_film_percent": 22, "width_of_hyperbolic_range_eV": 0.0, "absorption_of_a_small_sphere_in_water_um2_per_um3": {"400 to 700 nm": 14, "700 to 1350 nm": 5.0}, "mean_interband_ε2_from_800_to_2500_nm": 36}, "ground_state": {"method": "r²SCAN", "program": "dft", "energy_above_hull_meV_per_atom": 99, "magnetic_order": "none"}, "notes_on_the_results": {"notes": ["The free electrons' plasma energy is 3.02 eV (3.2 across c and 2.5 along c). The plasmon is given for light polarised across c, where the crystal conducts best. That polarisation's ε₁ first rises through zero at 0.77 eV, but with an ε₂ of 44 that is too damped to count as a plasmon. The lowest zero that is sharp, or has little loss, is the plasmon at 15.78 eV.", "For light polarised across c, the ε₂ of the transitions between bands is already over 1 at 0.3 eV, the lowest energy that is looked at, so no onset is given. A clear window, in which it stays under 1 just above the plasmon, is looked for only where the plasmon lies under 5 eV.", "At 633 nm, by axis, ε is −0.26 + 19i across c and 11 + 23i along c. Depending on the polarisation, it reflects 53% across c and 51% along c, a contrast of 2 points.", "The absorption of a small sphere of it in water has no strong, clear peak between 0.5 and 5 eV, but rises to 56 μm² per μm³ by 5 eV. The sphere's plasmon needs ε₁ near −3.5 and a small ε₂.", "From 1.48 eV to 1.98 eV, ε₁ is negative for one polarisation and positive for another, and that is the widest of several such stretches. But to count as hyperbolic it has to be larger in size than ε₂ in both, and no such range is 0.05 eV wide. Within that stretch it comes nearest at 1.76 eV, where ε is −2.5 + 23i across c and 9.2 + 18i along c."]}, "run_times": {"this_property": ["r²SCAN single point with independent-particle optics (8 atoms, 676 k-points, 99 bands, k·p interpolation between the k-points): 91 s on 4 vCPUs (Intel Xeon)."]}}